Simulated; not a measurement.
{"formula": "La6PtSe3S2", "space_group": "C2/m", "property": "plasma frequency and Fermi velocity", "method": {"name": "r²SCAN+rVV10", "program": "The DFT code and BoltzTraP2 26.3.1", "known_error": "In our tests on 28 metals, its plasma frequencies missed the measured ones by 13% in the median and were mostly too high, most of all in the magnets Fe and FeSn, at 1.7 and 2.6 times the measured."}, "notes": ["BoltzTraP2 interpolated the bands from 10432 irreducible k-points. The sums over the Fermi surface are at 300 K, without spin–orbit coupling. The plasma frequency is Drude's, unscreened. All electrons are taken to have one mean free path λ, which isn't calculated. Correlations that make electrons heavier are left out."], "structure": {"cell": {"a": 18.765, "b": 4.194, "c": 8.546, "beta": 103.82}, "sites": [["La", "4i", 0.1683, 0, 0.0927], ["La", "4i", 0.1694, 0, 0.5748], ["La", "4i", 0.4966, 0, 0.7631], ["Pt", "2a", 0, 0, 0], ["Se", "2c", 0, 0, 0.5], ["Se", "4i", 0.3343, 0, 0.1688], ["S", "4i", 0.3318, 0, 0.6657]], "relaxed_in": "r²SCAN+rVV10", "starting_structure": "a calculated one from the Alexandria database"}, "values": {"plasma_frequency_eV": 2.37, "rms_fermi_velocity_1e5_m_per_s": 3.44, "resistivity_times_mean_free_path_1e-16_ohm_m2": 32.3, "lowest_plasma_frequency_eV": 1.56, "highest_plasma_frequency_eV": 2.9, "resistivity_times_mean_free_path_along_best_axis_1e-16_ohm_m2": 22.9, "resistivity_times_mean_free_path_along_worst_axis_1e-16_ohm_m2": 64.8}, "ground_state": {"method": "r²SCAN+rVV10", "program": "dft", "energy_above_hull_meV_per_atom": 19, "magnetic_order": "none"}, "notes_on_the_results": {"notes": ["The plasma frequency is 2.90 eV along b, 2.47 at 4° from c and 1.56 at 4° from the normal to the bc plane, with a root mean square of 2.37. On their own k-mesh, these sums have 0.50 states per eV and atom at the Fermi level.", "The resistivity times λ is 22.9 × 10⁻¹⁶ Ω m² along b, 29.7 at 4° from c and 64.8 at 4° from the normal to the bc plane, with a harmonic mean of 32.3."]}, "run_times": {"this_property": ["r²SCAN+rVV10 single point with band energies, 20 runs (12 atoms, 160 k-points): from 18 s (bands at 69 k-points) to 84 s (bands at 1,411 k-points) on 16 vCPUs (AMD EPYC), summing to 19 min.", "BoltzTraP2, band interpolation and Boltzmann transport, 4 runs (12 atoms): from 3 s (6 bands, 69 irreducible k-points) to 13 s (7 bands, 1,411 irreducible k-points) on 4 vCPUs (AMD EPYC), summing to 23 s.", "BoltzTraP2, band interpolation and Boltzmann transport, 2 runs (12 atoms, 7 bands): 36 s (3,692 irreducible k-points) and 4.0 min (10,432 irreducible k-points) on 32 vCPUs (AMD EPYC).", "Together these used 7.5 vCPU-hours."]}}